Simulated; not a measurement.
{"formula": "Cs2KMnF6", "space_group": "I4/mmm", "property": "relaxed structure and ground state", "method": {"name": "MS2", "program": "VASP 6.6.1", "in_general": "The crystal is relaxed with density functional theory in VASP, a plane-wave PAW code, using MS2, a meta-GGA functional, with spin. DFT starts from a learned potential's guess (PET-MAD or PET-OMat) where that lies near the starting structure, and from the starting structure too where the guess goes far. A few collinear magnetic orders are tried wherever a moment survives, and the relaxation keeps the starting symmetry unless such an order lowers it. All this is at 0 K, for perfectly ordered crystals, without zero-point energy, spin–orbit coupling, a Hubbard U or long-range dispersion forces. VASP gives the energies, forces and stresses, and our own optimiser moves the atoms and the cell, with the stress corrected for the finite cutoff. In our tests, runs on one structure settled in states up to 0.17 eV per atom apart, and volumes were up to 8% too small."}, "structure": {"cell": {"a": 6.3, "c": 9.36}, "sites": [["Cs", "4d", 0, 0.5, 0.25], ["K", "2a", 0, 0, 0], ["Mn", "2b", 0, 0, 0.5], ["F", "4e", 0, 0, 0.2745], ["F", "8h", 0.2897, 0.2897, 0]], "relaxed_in": "MS2", "starting_structure": "a calculated one from the Materials Project", "before_relaxation": {"space_group": "Fm-3m", "cell": {"a": 9.218}, "sites": [["Cs", "8c", 0.25, 0.25, 0.25], ["K", "4a", 0, 0, 0], ["Mn", "4b", 0.5, 0.5, 0.5], ["F", "24e", 0.2842, 0, 0]]}}, "values": {"volume_Å3_per_atom": 18.57, "density_g_per_cm3": 4.24, "formation_energy_eV_per_atom": -2.784, "band_gap_eV": 1.56, "least_direct_gap_eV": 1.57, "magnetic_order": "ferromagnetic", "net_spin_moment_μB_per_formula_unit": 4.0, "largest_atomic_spin_moment_μB": 3.22}, "notes_on_the_results": {"notes": ["Relaxed Cs₂KMnF₆: space group I4/mmm, 10 atoms in the primitive cell, 18.57 Å³ per atom, 4.24 g/cm³", "The crystal began in space group Fm-3m with 10 atoms in the primitive cell, and lost some of that symmetry.", "Neighbours: Cs has 12 F (4 at 3.16 and 8 at 3.25 Å) [distorted CsF₁₂ cuboctahedron]. K has 6 F (2 at 2.57 and 4 at 2.58 Å) [KF₆ octahedron]. Mn has 6 F (4 at 1.87 and 2 at 2.11 Å) [MnF₆ octahedron, uneven bonds]. F1 has 1 Mn at 2.11 Å, 1 K at 2.57 Å and 4 Cs at 3.16 Å. F2 has 1 Mn at 1.87 Å, 1 K at 2.58 Å and 4 Cs at 3.25 Å. The shortest Cs–K distance is 3.92 Å and Cs–Mn 3.92 Å.", "Formation energy: −2.784 eV per atom, from bcc Cs (space group Im-3m), bcc K (space group Im-3m), antiferromagnetic distorted δ-Mn (space group I4/mmm, not its usual form) and F₂ molecules.", "Magnetism: undecided, since the lowest states are too close to rank with confidence. One has opposed spins and no net moment, and the results here are for another, which is ferromagnetic, with a net moment of 4.00 μB per formula unit (μ₀M = 0.251 T). The moments within atomic spheres, whose radii are about 0.4 of each atom's shortest bond and so grow with it, are Mn 3.22, F1 0.07 μB.", "No state is clearly lower than this one, of those found from ten collinear starts. On one structure close to the final one, rougher runs with fewer k-points give the states these energies in meV per Mn, by the share of Mn–Mn pairs that are opposed: all at 6.30 Å and half at 6.46 Å, −6.0; parallel, 0; none at 6.30 Å and all at 6.46 Å, +3.8. With each relaxed and with the full k-points, the best other state lies 0.6 meV per Mn lower. That is within these runs' error, and here parallel spins are shown.", "The starting symmetry leaves electrons in a partly filled degenerate level, so strains that split it were tried too, and led to this state.", "Parallel spins gain 397 meV per Mn on leaving the crystal's symmetry, under which the electrons share a degenerate level's orbitals equally. That comes from filling some of those orbitals rather than others, together with the distortion, and mostly from the filling if the atoms hardly move.", "Band gap (MS2): 1.56 eV, indirect, from the zone-boundary point k = (0.5, 0, 0.5) to the zone-boundary point k = (0.5, 0.5, 0). Both edges belong to the majority spin. The least direct gap within one spin is 1.57 eV, at the zone-boundary point k = (0.5, 0.5, 0.5). Here k is in the reciprocal axes of the conventional cell."]}, "run_times": {"this_calculation": ["The learned potential PET-OMat, first guess at the structure, which DFT may not use (10 atoms): 10 s on 4 vCPUs (Intel Xeon).", "VASP, MS2 single point, 12 runs (spin-polarised, light settings): from 2.8 min (10 atoms, 3×3×3 k-mesh) to 16 min (20 atoms, 32 k-points) on 4 vCPUs (AMD EPYC), summing to 1.8 h.", "VASP, MS2 single point, 4 runs (spin-polarised): from 5.1 min (10 atoms, 7×7×7 k-mesh) to 16 min (20 atoms, 72 k-points) on 16 vCPUs (AMD EPYC), summing to 39 min.", "The learned potential PET-OMat, finite-difference Hessian to precondition DFT's relaxation, 3 runs: from 9 s to 9 s (both of those: 10 atoms) on 4 vCPUs (Intel Xeon), summing to 27 s.", "VASP, MS2 relaxation, 3 runs (spin-polarised): from 13 min (10 atoms, 5×5×5 k-mesh, 3 steps) to 62 min (20 atoms, 36 k-points, 6 steps) on 16 vCPUs, summing to 94 min.", "VASP, MS2 single point with band energies (10 atoms, 5×5×5 k-mesh, bands at 117 k-points, spin-polarised): 16 min on 16 vCPUs (AMD EPYC).", "Together these used 47 vCPU-hours."]}}